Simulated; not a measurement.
{"property": "hyperfine couplings of a paramagnetic defect, as ESR and ENDOR would see them", "host": "zinc-blende GaAs", "formula": "GaAs", "defect": "As on a site of Ga next to C on a site of As", "symbol": "As_Ga–C_As", "charge": 0, "spin_S": "1/2", "method": "Every coupling is calculated by DFT, and not measured, in the plane-wave PAW program VASP 6.6.1 (a patched build), with the tensors as in Szász, Hornos, Marsman and Gali (Phys. Rev. B 88, 075202). Each is under its method's name: the screened hybrid HSE06; DD-PBE0, an unscreened hybrid with a share of 1/ε∞ = 0.086 of exact exchange (with ε∞ from r²SCAN in our DFT code); the meta-GGA r²SCAN; or the GGA PBEsol. With less exact exchange a trapped carrier tends to spread further. The cell has 216 sites, on r²SCAN's lattice from our DFT code, with one mean-value k-point, a cutoff of 400 eV and the PAW files As_GW, C and Ga_GW. The starting structure and the spin came from an earlier search over sites, shapes and spins, in r²SCAN and HSE06 in our DFT code. HSE06 relaxed it at that spin, aiming at forces under 0.05 eV/Å. Each method was then made self-consistent at that one structure and spin, from HSE06's orbitals. To show the one k-point's error, which is probably smaller in the hybrids, PBEsol was also run on a 2×2×2 Monkhorst–Pack mesh. The contact term includes VASP's perturbative term for the core's polarisation at C, which VASP finds with a GGA's potential in every method. It leaves out the frozen core's polarisation at As and Ga. No quadrupole coupling is given for Ga, as the field gradient there depends too much on the PAW file or on spin–orbit coupling. The calculation is scalar-relativistic, with no spin–orbit coupling, and so has no g shift and no orbital term. It has no vibrations either. Nuclear spins, moments and abundances are from EasySpin's table, after Stone (IAEA INDC(NDS)-0658 and 0650).", "lab_check": "For nuclei other than transition-metal guests' own, the method passed its check against 73 measured couplings of 45 centres: HSE06's median error in a coupling's size was 7%, with 65 within 30%. DD-PBE0's was 7%, r²SCAN's 10% and PBEsol's 19%. HSE06's median error in 16 measured quadrupole couplings' sizes was 8%, and 58 of 71 centres had the point group of their source's model. Signs weren't checked, and many of the measured values were read from abstracts or from others' tables. Another 8 measured centres have no finished calculation.", "known_error": "In tests in HSE06 on a few centres, the largest coupling of the atom with the most spin changed by up to 7% in a cell twice as large (5 centres, in SiC, AlN, Si₃N₄ and HfO₂), by up to 3% with a higher cutoff and finer grids (9 centres), and by under 1% when relaxed further (10). In the first two of those tests, weaker couplings changed by up to 11% and 6%. All of those were at the Γ point. For five more centres in smaller cells of InGaZnO₄, In₂O₃ and ZnO, three of them at a mean-value point, the higher cutoff and finer grids changed none by over 4%. In narrower gaps the spin reaches further, and the errors are larger: for Se⁺ in Si, in PBEsol, 512 sites on a mesh changed the nearest Si's coupling by about 20%, and a weaker one by over a factor of two. Each PAW file was tested on a few small radicals or free ions, against all-electron X2C in PySCF in the same functional, with the coupling's operator by our own code. Each isotope below has VASP's error in a for the worst test with s-like spin, and for the worst with pure p or d spin, whose a comes from polarisation alone, where there was such a test. Those errors are percentages of the all-electron HSE06 value, and a positive one lies on the side away from zero. With p or d spin, much of r²SCAN's and PBEsol's difference from HSE06 in a is this error in the core's treatment, so b and the atoms' spins compare the functionals more fairly. The field gradients weren't tested in that way. Quadrupole couplings of B, Zn, Ga, Ge and In may be somewhat off. Searching 61 defects again, with three times the random moves, found a lower state at 7 of their 183 stable charges (4%).", "definitions": "Couplings are for H = S·A·I, with the state's whole spin S, and include the sign of the isotope's magnetic moment. The isotropic part a is the contact term. The axial part b is half of the dipolar principal value of largest size, so an axial tensor has a + 2b along its axis and a − b across it. At g = 2, 28.0 MHz splits a line by 1 mT. Vzz is the electric field gradient's principal value of largest size, and η is |Vxx − Vyy|/|Vzz|. In the methods other than HSE06, b and Vzz are from the principal values whose axes lie nearest to HSE06's. An atom's spin is the net spin, in electrons, of all the space that is nearer to it than to any other atom, so a vacancy's is shared among its neighbours. The parts by angular momentum are those within its PAW sphere, which misses much of a diffuse orbital and can take in some of a neighbour's. Places are in Å from the defect's middle. They and the axes are in the Cartesian frame of the primitive cell below. A small v is a vacancy.", "notes": ["In HSE06, DD-PBE0, r²SCAN and PBEsol the spin has clearly less symmetry than the point group given, so the values there are means over unlike nuclei or directions."], "structure_in_HSE06": {"in_words": "One As lies 0.42 Å from a 4-fold site of Ga, with 1 C at 2.04 Å and 3 As at 2.58 to 2.62 Å. One C lies on a 4-fold site of As, with 1 As at 2.04 Å and 3 Ga at 2.08 to 2.09 Å. Those two atoms are 2.04 Å apart.", "atoms_as_element_x_y_z_spin": ["As -0.58 0.58 0.60 0.05", "C 0.58 -0.58 -0.60 0.14", "Ga -0.62 -1.79 -1.79 0.00", "Ga 1.79 0.62 -1.79 0.00", "Ga 1.78 -1.78 0.61 0.00", "As -2.20 2.19 -0.60 0.16", "As -2.24 -0.62 2.22 0.16", "As 0.63 2.25 2.23 0.16"]}, "spin_on_all_atoms_by_element": {"HSE06": {"As": 0.7, "C": 0.14, "Ga": 0.16}, "DD-PBE0": {"As": 0.69, "C": 0.13, "Ga": 0.18}, "r²SCAN": {"As": 0.7, "C": 0.14, "Ga": 0.15}, "PBEsol": {"As": 0.68, "C": 0.12, "Ga": 0.2}, "PBEsol on the mesh": {"As": 0.68, "C": 0.12, "Ga": 0.2}}, "isotopes": {"⁷⁵As": {"I": "3/2", "γ/2π_MHz/T": 7.315, "Q_barn": 0.314, "natural_abundance_percent": 100.0, "tests_on_radicals": {"with s-like spin": {"all_electron_a_in_HSE06_MHz": 1127, "VASP's_error_percent": {"HSE06": 2, "r²SCAN": -3, "PBEsol": 3}}, "with pure p spin": {"all_electron_a_in_HSE06_MHz": -25.0, "VASP's_error_percent": {"HSE06": 43, "r²SCAN": 218, "PBEsol": -30}}, "VASP's_error_in_b_in_HSE06_percent": 1}}, "¹³C": {"I": "1/2", "γ/2π_MHz/T": 10.708, "natural_abundance_percent": 1.07, "tests_on_radicals": {"with s-like spin": {"all_electron_a_in_HSE06_MHz": 288, "VASP's_error_percent": {"HSE06": 1, "r²SCAN": 9, "PBEsol": 5}}, "with pure p spin": {"all_electron_a_in_HSE06_MHz": 83.2, "VASP's_error_percent": {"HSE06": 5, "r²SCAN": 40, "PBEsol": 19}}, "VASP's_error_in_b_in_HSE06_percent": 3}}, "⁶⁹Ga": {"I": "3/2", "γ/2π_MHz/T": 10.248, "Q_barn": 0.171, "natural_abundance_percent": 60.108, "tests_on_radicals": {"with s-like spin": {"all_electron_a_in_HSE06_MHz": 1783, "VASP's_error_percent": {"HSE06": 1, "r²SCAN": -4, "PBEsol": 1}}, "with pure p spin": {"all_electron_a_in_HSE06_MHz": -310, "VASP's_error_percent": {"HSE06": 6, "r²SCAN": 39, "PBEsol": 2}}, "VASP's_error_in_b_in_HSE06_percent": 3}}}, "about_the_shells": "No symmetry was imposed on the runs. The approximate point group has those of the crystal's operations that keep the nearby atoms within 0.07 Å (0.2 Å in a flexible network, if its bonds match), and the main spins and their couplings within 15%, in HSE06 or on a mesh if one was run. Spins and tensors are averaged over it, since the supercell and its k-point often have less symmetry than the defect. Where they split like nuclei by more than that, the group found is too low. A shell is the nuclei of one element that lie about as far from the defect's middle and whose principal values match within about 5% of the largest, by symmetry or by chance. Its values are their mean, and its place, neighbours and axis are those of one of them. Only the defect's own atoms, those with the most spin and the most strongly coupled are given, and none that lies nearly as close to the defect's image in the next cell. The values are for one frozen structure, whose spin can be gathered on fewer atoms than ESR finds. A real centre that hops or tunnels between like distortions shows their average, and one on another of the host's sites may differ. This centre's point group is instead that of a tighter relaxation in our DFT code. Its atoms' places here fit that group too, but its main spins or their tensors depart from it by over 15%, so their means are rougher than usual.", "approximate_point_group": "C3v", "shells": [{"nucleus": "⁷⁵As", "count": 1, "role": "the defect's own", "place_Å": "-0.58 0.58 0.60", "from_the_nearest_atom_with_the_most_spin_Å": 2.58, "neighbours": "1 C at 2.04 Å and 3 As at 2.58 to 2.62 Å", "spin_on_each_atom": {"HSE06": 0.055, "DD-PBE0": 0.074, "r²SCAN": 0.062, "PBEsol": 0.088, "PBEsol on the mesh": 0.088}, "spin_in_its_sphere_in_HSE06": {"s": 0.11, "p": -0.028, "d": 0.003}, "isotropic_a_MHz": {"HSE06": 2744, "DD-PBE0": 2473, "r²SCAN": 2596, "PBEsol": 2237, "PBEsol on the mesh": 2270}, "axial_b_MHz": {"HSE06": 6.65, "DD-PBE0": 4.88, "r²SCAN": 4.23, "PBEsol": 3.77, "PBEsol on the mesh": 5.32}, "principal_values_in_HSE06_MHz": [2757, 2737, 2737], "quadrupole_coupling_eQVzz/h_MHz": {"HSE06": -51.2, "DD-PBE0": -43.0, "r²SCAN": -42.3, "PBEsol": -39.5, "PBEsol on the mesh": -39.4}, "η_in_HSE06": 0.0}, {"nucleus": "¹³C", "count": 1, "role": "the defect's own", "place_Å": "0.58 -0.58 -0.60", "from_the_nearest_atom_with_the_most_spin_Å": 3.93, "neighbours": "1 As at 2.04 Å and 3 Ga at 2.08 to 2.09 Å", "spin_on_each_atom": {"HSE06": 0.14, "DD-PBE0": 0.131, "r²SCAN": 0.143, "PBEsol": 0.121, "PBEsol on the mesh": 0.122}, "spin_in_its_sphere_in_HSE06": {"s": 0.014, "p": 0.07}, "isotropic_a_MHz": {"HSE06": 89.8, "DD-PBE0": 84.5, "r²SCAN": 103, "PBEsol": 80.0, "PBEsol on the mesh": 73.9}, "core's_part_of_a_in_HSE06_MHz": -12.8, "axial_b_MHz": {"HSE06": 12.1, "DD-PBE0": 11.2, "r²SCAN": 12.4, "PBEsol": 9.84, "PBEsol on the mesh": 10.2}, "principal_values_in_HSE06_MHz": [114, 77.7, 77.7], "axis_of_b_in_HSE06": "-0.58 0.58 0.58"}, {"nucleus": "⁷⁵As", "count": 3, "role": "the one with the most spin in HSE06", "place_Å": "-2.24 -0.62 2.22", "neighbours": "3 Ga at 2.46 to 2.48 Å and 1 As at 2.61 Å", "spin_on_each_atom": {"HSE06": 0.161, "DD-PBE0": 0.145, "r²SCAN": 0.157, "PBEsol": 0.13, "PBEsol on the mesh": 0.131}, "spin_in_its_sphere_in_HSE06": {"s": 0.01, "p": 0.077}, "isotropic_a_MHz": {"HSE06": 209, "DD-PBE0": 177, "r²SCAN": 200, "PBEsol": 160, "PBEsol on the mesh": 165}, "axial_b_MHz": {"HSE06": 51.8, "DD-PBE0": 46.8, "r²SCAN": 50.4, "PBEsol": 41.6, "PBEsol on the mesh": 41.9}, "principal_values_in_HSE06_MHz": [313, 158, 157], "axis_of_b_in_HSE06": "-0.59 -0.54 0.59", "quadrupole_coupling_eQVzz/h_MHz": {"HSE06": 122, "DD-PBE0": 117, "r²SCAN": 117, "PBEsol": 113, "PBEsol on the mesh": 111}, "η_in_HSE06": 0.02}, {"nucleus": "⁶⁹Ga", "count": 3, "place_Å": "-6.49 6.49 0.83", "from_the_nearest_atom_with_the_most_spin_Å": 6.24, "neighbours": "4 As at 2.46 to 2.47 Å", "spin_on_each_atom": {"HSE06": 0.006, "DD-PBE0": 0.007, "r²SCAN": 0.007, "PBEsol": 0.007, "PBEsol on the mesh": 0.007}, "spin_in_its_sphere_in_HSE06": {"s": 0.002, "p": 0.003}, "isotropic_a_MHz": {"HSE06": 32.9, "DD-PBE0": 36.2, "r²SCAN": 35.2, "PBEsol": 40.7, "PBEsol on the mesh": 36.6}, "axial_b_MHz": {"HSE06": 1.32, "DD-PBE0": 1.29, "r²SCAN": 1.44, "PBEsol": 1.23, "PBEsol on the mesh": 1.27}, "principal_values_in_HSE06_MHz": [35.5, 31.7, 31.5], "axis_of_b_in_HSE06": "-0.47 0.47 0.74"}, {"nucleus": "⁶⁹Ga", "count": 3, "place_Å": "-3.63 3.63 0.86", "from_the_nearest_atom_with_the_most_spin_Å": 2.5, "neighbours": "4 As at 2.45 to 2.50 Å", "spin_on_each_atom": {"HSE06": 0.015, "DD-PBE0": 0.015, "r²SCAN": 0.013, "PBEsol": 0.015, "PBEsol on the mesh": 0.015}, "spin_in_its_sphere_in_HSE06": {"s": 0.001, "p": 0.003, "d": 0.004}, "isotropic_a_MHz": {"DD-PBE0": 23.5, "PBEsol": 25.1, "PBEsol on the mesh": 19.6}, "axial_b_MHz": {"HSE06": 2.63, "DD-PBE0": 2.52, "r²SCAN": 2.46, "PBEsol": 2.35, "PBEsol on the mesh": 2.29}, "principal_values_in_HSE06_MHz": [26.2, 19.0, 17.6], "axis_of_b_in_HSE06": "-0.35 0.35 0.87"}, {"nucleus": "⁶⁹Ga", "count": 3, "place_Å": "4.79 -4.78 0.83", "from_the_nearest_atom_with_the_most_spin_Å": 8.29, "neighbours": "4 As at 2.45 to 2.48 Å", "spin_on_each_atom": {"HSE06": 0.004, "DD-PBE0": 0.004, "r²SCAN": 0.004, "PBEsol": 0.005, "PBEsol on the mesh": 0.004}, "spin_in_its_sphere_in_HSE06": {"s": 0.001, "p": 0.002}, "isotropic_a_MHz": {"HSE06": 23.0, "DD-PBE0": 27.2, "r²SCAN": 26.2, "PBEsol": 32.7, "PBEsol on the mesh": 27.0}, "axial_b_MHz": {"HSE06": 0.73, "DD-PBE0": 0.78, "r²SCAN": 0.85, "PBEsol": 0.79, "PBEsol on the mesh": 0.69}, "principal_values_in_HSE06_MHz": [24.4, 22.3, 22.2], "axis_of_b_in_HSE06": "0.43 -0.43 0.79"}, {"nucleus": "⁶⁹Ga", "count": 6, "place_Å": "4.84 6.50 0.83", "from_the_nearest_atom_with_the_most_spin_Å": 6.15, "neighbours": "4 As at 2.45 to 2.46 Å", "spin_on_each_atom": {"HSE06": 0.004, "DD-PBE0": 0.004, "r²SCAN": 0.004, "PBEsol": 0.004, "PBEsol on the mesh": 0.004}, "spin_in_its_sphere_in_HSE06": {"s": 0.001, "p": 0.002}, "isotropic_a_MHz": {"HSE06": 16.2, "DD-PBE0": 17.6, "r²SCAN": 17.2, "PBEsol": 20.1, "PBEsol on the mesh": 24.9}, "axial_b_MHz": {"HSE06": 0.9, "DD-PBE0": 0.89, "r²SCAN": 0.96, "PBEsol": 0.85, "PBEsol on the mesh": 0.84}, "principal_values_in_HSE06_MHz": [18.0, 15.3, 15.3], "axis_of_b_in_HSE06": "-0.51 -0.57 0.64"}, {"nucleus": "⁶⁹Ga", "count": 6, "place_Å": "2.03 0.81 3.66", "from_the_nearest_atom_with_the_most_spin_Å": 2.46, "neighbours": "4 As at 2.44 to 2.46 Å", "spin_on_each_atom": {"HSE06": 0.006, "DD-PBE0": 0.006, "r²SCAN": 0.004, "PBEsol": 0.006, "PBEsol on the mesh": 0.007}, "spin_in_its_sphere_in_HSE06": {"d": 0.003}, "isotropic_a_MHz": {"HSE06": -14.1, "DD-PBE0": -10.4, "r²SCAN": -12.6, "PBEsol": -6.98, "PBEsol on the mesh": -6.29}, "axial_b_MHz": {"HSE06": 0.6, "DD-PBE0": 0.58, "r²SCAN": 0.48, "PBEsol": 0.56, "PBEsol on the mesh": 0.63}, "principal_values_in_HSE06_MHz": [-15.0, -14.4, -12.9], "axis_of_b_in_HSE06": "-0.22 0.96 -0.14"}], "agreement_between_methods": {"about": "Each is against HSE06. The overlap is 1 − Σ|s − s′|/Σ(|s| + |s′|) over all atoms, and is 1 where their spins are the same. The counts and the mean are over the shells above that have a principal value of 5 MHz or more in HSE06, and the mean is of the changes' sizes, in the principal value whose axis lies nearest to that of HSE06's largest.", "DD-PBE0": {"overlap_of_the_atoms'_spins": 0.94, "shells_with_the_same_sign_of_a": "8 of 8", "same_strongest_shell": true, "mean_change_in_the_largest_principal_value_percent": 12}, "r²SCAN": {"overlap_of_the_atoms'_spins": 0.97, "shells_with_the_same_sign_of_a": "8 of 8", "same_strongest_shell": true, "mean_change_in_the_largest_principal_value_percent": 7}, "PBEsol": {"overlap_of_the_atoms'_spins": 0.89, "shells_with_the_same_sign_of_a": "8 of 8", "same_strongest_shell": true, "mean_change_in_the_largest_principal_value_percent": 25}}, "host_crystal": {"space_group": "F-43m", "primitive_cell_Å": ["2.8340 -2.8341 0.0000", "-2.8340 0.0000 -2.8340", "2.8340 2.8341 0.0000"], "supercell_matrix": [[3, 6, 3], [3, 0, 3], [3, 0, -3]], "nearest_image_Å": 17}, "run_times": ["a rough start in PBEsol or PBEsol+U, an HSE06 relaxation, and the couplings in HSE06 and then in the three other methods, and in PBEsol on a mesh, in VASP (216 atoms): 14,116 s on 32 vCPUs (AMD EPYC)."]}